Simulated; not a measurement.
{"formula": "BeO", "space_group": "P6_3mc", "property": "the bulk modulus, at the volume where the RPA's energy is least", "method": {"name": "the RPA on the bulk modulus, starting from the crystal as relaxed in r²SCAN", "program": "VASP 6.6.1; our DFT code", "by_quantity": ["bulk modulus: RPA"], "in_general": "Exact exchange plus correlation in the random-phase approximation (RPA), on r²SCAN's orbitals, at five volumes, without vibrations. The ground state's own method gives the curve's shape. Against measurements listed by Goldzak et al. (2022) and Levämäki et al. (2014), it missed on average by 2% for seven simple insulators, 4% for ten nonmagnetic transition metals and 7% for five soft metals. r²SCAN missed by 3, 8 and 6%. VASP gives the exchange and correlation energies, or our DFT code for a soft metal, and in a check the other repeats them. Our own scripts choose the cells, combine and extrapolate the runs, and fit the curve.", "caveats": ["The error is judged from the energies' scatter and their changes with the settings, and from the error of the volume, on which a modulus depends steeply. It leaves out the RPA's own error."]}, "notes": ["The error is judged from the energies' scatter and their changes with the settings, and from the error of the volume, on which a modulus depends steeply. It leaves out the RPA's own error. The calculations went as far as 100 k-points."], "structure": {"cell": {"a": 2.69, "c": 4.37}, "sites": [["Be", "2b", "1/3", "2/3", 0], ["O", "2b", "1/3", "2/3", 0.3777]], "relaxed_in": "r²SCAN", "starting_structure": "a measured one from the Crystallography Open Database"}, "values": {"bulk_modulus_by_the_RPA_in_GPa": 223}, "notes_on_the_results": {"notes": ["VASP calculated the energy by the RPA, with exact exchange, on r²SCAN's orbitals, at 5.61, 6.20, 6.85, 7.57 and 8.36 Å³ per atom. The cell's shape changes as it does under a slight pressure in r²SCAN.", "Bulk modulus by the RPA: 223 ± 8 GPa, at zero pressure and without vibrations. That is at 6.87 Å³ per atom, where its energy is least.", "From the same cells r²SCAN gives 225 GPa, at its own 6.85 Å³ per atom. The two methods' own moduli differ by no more than the error, so this doesn't settle which is the larger.", "At those volumes the RPA's energy lies 222, 55, 0, 41 and 165 meV per atom above the lowest of them, and r²SCAN's figures are 216, 51, 0, 45 and 172.", "r²SCAN's curve is scaled and tilted to fit the RPA's energies, which scatter about it by 0.6 meV per atom. The symmetry is kept, so nothing here tests whether the crystal is stable."], "on_the_method": {"uncertainty_of_the_calculation": {"bulk modulus": "7 GPa"}}}, "run_times": {"this_calculation": ["Our DFT code, r²SCAN relaxation in a fixed cell, 7 runs (4 atoms, 1,764 k-points): from 3 s to 14 s (both of those: 3 steps) on 4 vCPUs, summing to 45 s."]}}